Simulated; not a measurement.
{"formula": "HfTiMo14", "space_group": "Cmmm", "property": "plasma frequency and Fermi velocity", "method": {"name": "r²SCAN", "program": "The DFT code and BoltzTraP2 26.3.1", "known_error": "In our tests on 28 metals, its plasma frequencies missed the measured ones by 13% in the median and were mostly too high, most of all in the magnets Fe and FeSn, at 1.7 and 2.6 times the measured."}, "notes": ["BoltzTraP2 interpolated the bands from 7056 irreducible k-points. The sums over the Fermi surface are at 300 K, without spin–orbit coupling. The plasma frequency is Drude's, unscreened. All electrons are taken to have one mean free path λ, which isn't calculated. Correlations that make electrons heavier are left out."], "values": {"plasma_frequency_eV": 6.24, "rms_fermi_velocity_1e5_m_per_s": 7.09, "resistivity_times_mean_free_path_1e-16_ohm_m2": 9.76, "lowest_plasma_frequency_eV": 5.95, "highest_plasma_frequency_eV": 6.48, "resistivity_times_mean_free_path_along_best_axis_1e-16_ohm_m2": 9.18, "resistivity_times_mean_free_path_along_worst_axis_1e-16_ohm_m2": 10.9}, "structure": {"cell": {"a": 6.329, "b": 8.971, "c": 8.96}, "sites": [["Hf", "2a", 0, 0, 0], ["Ti", "2b", 0.5, 0, 0], ["Mo", "2c", 0.5, 0, 0.5], ["Mo", "2d", 0, 0, 0.5], ["Mo", "4e", 0.25, 0.25, 0], ["Mo", "4f", 0.25, 0.25, 0.5], ["Mo", "8n", 0, 0.2511, 0.2504], ["Mo", "8o", 0.2522, 0, 0.2579]], "relaxed_in": "r²SCAN", "starting_structure": "a calculated one from the Alexandria database"}, "ground_state": {"method": "r²SCAN", "program": "dft", "energy_above_hull_meV_per_atom": 31, "magnetic_order": "none"}, "notes_on_the_results": {"notes": ["The plasma frequency is 6.48 eV along a, 6.29 along b and 5.95 along c, with a root mean square of 6.24. On their own k-mesh, these sums have 0.47 states per eV and atom at the Fermi level.", "The resistivity times λ is 9.18 × 10⁻¹⁶ Ω m² along a, 9.41 along b and 10.9 along c, with a harmonic mean of 9.76."]}, "run_times": {"this_property": ["r²SCAN single point with band energies, 23 runs (16 atoms, 180 k-points): from 24 s (bands at 64 k-points) to 2.0 min (bands at 784 k-points) on 16 vCPUs, summing to 27 min.", "BoltzTraP2, band interpolation and Boltzmann transport, 5 runs (16 atoms, 18 bands): from 9 s (64 irreducible k-points) to 54 s (2,496 irreducible k-points) on 4 vCPUs (AMD EPYC), summing to 1.8 min.", "BoltzTraP2, band interpolation and Boltzmann transport (16 atoms, 18 bands, 7,056 irreducible k-points): 4.3 min on 32 vCPUs (AMD EPYC).", "Together these used 9.5 vCPU-hours."]}}